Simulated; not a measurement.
{"formula": "Pt2AgIn", "space_group": "Cmmm", "property": "plasma frequency and Fermi velocity", "method": {"name": "r²SCAN", "program": "The DFT code and BoltzTraP2 26.3.1", "known_error": "In our tests on 28 metals, its plasma frequencies missed the measured ones by 13% in the median and were mostly too high, most of all in the magnets Fe and FeSn, at 1.7 and 2.6 times the measured."}, "notes": ["BoltzTraP2 interpolated the bands from 468 irreducible k-points. The sums over the Fermi surface are at 300 K, without spin–orbit coupling. The plasma frequency is Drude's, unscreened. All electrons are taken to have one mean free path λ, which isn't calculated. Correlations that make electrons heavier are left out."], "structure": {"cell": {"a": 5.836, "b": 7.685, "c": 2.988}, "sites": [["Pt", "4e", 0.25, 0.25, 0], ["Ag", "2c", 0.5, 0, 0.5], ["In", "2d", 0, 0, 0.5]], "relaxed_in": "r²SCAN", "starting_structure": "a calculated one from the Alexandria database"}, "values": {"plasma_frequency_eV": 6.2, "rms_fermi_velocity_1e5_m_per_s": 9.17, "resistivity_times_mean_free_path_1e-16_ohm_m2": 12.5, "lowest_plasma_frequency_eV": 4.8, "highest_plasma_frequency_eV": 7.59, "resistivity_times_mean_free_path_along_best_axis_1e-16_ohm_m2": 8.75, "resistivity_times_mean_free_path_along_worst_axis_1e-16_ohm_m2": 18.8}, "ground_state": {"method": "r²SCAN", "program": "dft", "energy_above_hull_meV_per_atom": 65, "magnetic_order": "none"}, "notes_on_the_results": {"notes": ["The plasma frequency is 7.59 eV along b, 5.90 along c and 4.80 along a, with a root mean square of 6.20. On their own k-mesh, these sums have 0.29 states per eV and atom at the Fermi level.", "The resistivity times λ is 8.75 × 10⁻¹⁶ Ω m² along b, 13.7 along c and 18.8 along a, with a harmonic mean of 12.5.", "The remaining notes are on the crystal's structure and ground state.", "Another structure of this formula, one built by analogy with a form of Pt₂CuIn, in space group P4/mmm, lies 42 meV per atom below the crystal."]}, "run_times": {"this_property": ["r²SCAN single point with band energies, 3 runs (4 atoms, 704 k-points): from 18 s (bands at 320 k-points) to 22 s (bands at 468 k-points) on 4 vCPUs (Intel Xeon), summing to 59 s.", "BoltzTraP2, band interpolation and Boltzmann transport, 2 runs (4 atoms): 8 s (3 bands, 185 irreducible k-points) and 12 s (4 bands, 468 irreducible k-points) on 4 vCPUs (AMD EPYC).", "Together these used 5.3 vCPU-minutes."]}}